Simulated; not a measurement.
{"formula": "La4Mn5Si4O22", "space_group": "C2/m", "property": "orbital make-up of the electronic states", "method": {"name": "r²SCAN+U (U = 1.7 eV on Mn), with Löwdin's projections of the states", "program": "our DFT code", "known_error": "In our tests on eleven compounds of Cr to Ni, VASP's U, which acts on other orbitals than our DFT code's, gave the d states 1 to 9 points more of the valence edge, in one made the lowest empty state another band's, and moved the d states' centre up by up to 0.4 eV and the anion's p down by up to 0.6 in the five where those were compared, while another choice of orbitals often changes a share by 10 to 60% of itself."}, "notes": ["Our DFT code projects the states on free atoms' orbitals, made orthogonal by Löwdin's method, and our own script averages over energy, so counts and shares are approximate.", "A shell's centre is the mean energy of the middle 80% of its filled states, over all its element's atoms, and its marks are the means around their 10% and 90% points. Its count includes its share of the bonds, so a formally empty shell has one too.", "What a shell has below the lowest energy that is counted, as in the 2s bands of N, O and F, is left out, so its count can be short.", "Energies are from the valence-band top, and states are counted down to −12 eV. A shell may have gaps between its marks, so its centre is a mean and needn't be a level. Weight in a distant band can pull a mark far out, and the centre too.", "The U lowers the filled states of the shell that it acts on and raises the empty ones, so these figures depend on its size.", "The shares of the highest filled and the lowest empty state are means over any states that are degenerate with them. Those within 0.3 eV can differ, since a flatter band nearby can outweigh that state.", "The rest of the states lies in shells that aren't named, such as most elements' outer s, or in no orbital, as between the atoms. Most metals' empty p shells aren't projected on, so their neighbours' counts and shares take in part of that weight.", "The d shell of La is wide enough to take in part of the neighbours' states, so its weight in the filled states can be too high.", "The f shell of La is empty in the free atom, so its count is mixed in from other states, and its weight in the filled states depends much on the projection.", "The remaining notes are on the crystal's structure and ground state.", "In our tests on oxides of divalent Mn or Ni, the gap in r²SCAN with a U was mostly too narrow, by up to 1.8 eV.", "r²SCAN+U can choose the wrong magnetic order, or give one to a crystal that really has none."], "caution": "The crystal's structure or ground state is in some doubt; see the notes after the results.", "structure": {"cell": {"a": 14.077, "b": 5.585, "c": 11.708, "beta": 114.3}, "sites": [["La", "4i", 0.2621, 0, 0.2392], ["La", "4i", 0.448, 0, 0.7521], ["Mn", "2a", 0, 0, 0], ["Mn", "4h", 0, 0.2478, 0.5], ["Mn", "4i", 0.2314, 0, 0.499], ["Si", "4i", 0.087, 0, 0.7626], ["Si", "4i", 0.3344, 0, 0.9502], ["O", "4i", 0.0027, 0, 0.82], ["O", "4i", 0.0824, 0, 0.4858], ["O", "4i", 0.2076, 0, 0.8651], ["O", "4i", 0.3637, 0, 0.0973], ["O", "4i", 0.4139, 0, 0.5121], ["O", "8j", 0.074, 0.2453, 0.6795], ["O", "8j", 0.1219, 0.2692, 0.0984], ["O", "8j", 0.2104, 0.2521, 0.3768]], "relaxed_in": "r²SCAN+U (U = 1.7 eV on Mn)", "starting_structure": "a calculated one from the Materials Project"}, "values": {"filled_shells": {"La 5d": {"electrons_per_atom": 1.1, "centre_eV": -4.42, "lower_mark_eV": -6.6, "upper_mark_eV": -2.5}, "La 4f": {"electrons_per_atom": 0.2, "centre_eV": -3.41, "lower_mark_eV": -5.7, "upper_mark_eV": -2.0}, "Mn 3d": {"electrons_per_atom": 4.9, "centre_eV": -4.02, "lower_mark_eV": -6.6, "upper_mark_eV": -1.2}, "Si 3p": {"electrons_per_atom": 0.9, "centre_eV": -5.84, "lower_mark_eV": -8.4, "upper_mark_eV": -3.6}, "O 2p": {"electrons_per_atom": 5.0, "centre_eV": -4.07, "lower_mark_eV": -6.7, "upper_mark_eV": -2.1}}, "shares_within_0.3_eV_of_the_valence_band_top_percent": {"Mn 3d": 59, "O 2p": 34, "Si 3p": 1, "La 5d": 1, "the rest": 5}, "shares_within_0.3_eV_of_the_conduction_band_bottom_percent": {"Mn 3d": 54, "O 2p": 34, "La 5d": 2, "La 4f": 1, "Si 3p": 1, "the rest": 7}, "shares_of_the_highest_filled_state_percent": {"Mn 3d": 59, "O 2p": 35, "Si 3p": 1, "La 5d": 1, "the rest": 5}, "shares_of_the_lowest_empty_state_percent": {"Mn 3d": 57, "O 2p": 31, "La 5d": 2, "Si 3p": 1, "La 4f": 1, "the rest": 9}}, "ground_state": {"method": "r²SCAN+U", "program": "our DFT code", "energy_above_hull_meV_per_atom": 0, "magnetic_order": "antiferromagnetic"}, "notes_on_the_results": {"notes": ["The remaining notes are on the crystal's structure and ground state.", "The electrons with a U may settle in several states, and this is the lowest that a search found in this cell."]}, "run_times": {"this_property": ["Our DFT code, r²SCAN+U single point with density of states (70 atoms, 45 k-points, 300-point k-mesh for the density of states, spin-polarised): 15 min on 16 vCPUs (AMD EPYC)."]}}